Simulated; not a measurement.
{"formula": "InCrS3", "space_group": "Cmc2_1", "property": "refractive index and optical absorption", "method": {"name": "r²SCAN+rVV10 by independent particles, moved to HSE06's gap, without excitons, local fields, phonons or spin–orbit coupling", "program": "dft", "known_error": "We have no test on magnets, and in our tests on 54 other crystals with direct gaps over 1.2 eV, it missed the refractive index measured below the gap by 3% on average."}, "notes": ["In a magnet one shift for all transitions is crude, and those within an ion's own shell, which colour many such crystals, are missing. Its magnetic order, with its orbitals, has less symmetry than the given structure, and so adds to any difference between polarisations. Domains, or warmth, would average that part out. Local fields would lower the index and the absorption most for light polarised perpendicular to its layers. In our tests on four layered semiconductors, that index less the one within the layers was 0.2 to 0.6 too high, so a large birefringence may be half the real one, and a small one many times too small or of the wrong sign.", "Spin–orbit coupling, which is left out, may change the gap and this spectrum.", "HSE06 can open a false gap in a magnetic chalcogenide, pnictide or intermetallic compound of V, Cr, Fe, Co or Ni that is really a metal, or make a real gap far too wide: in one of our tests three times the measured one.", "The onsets share the error of HSE06's gap. In our tests on 44 magnetic insulators of 3d metals, HSE06 missed the measured gap, mostly an edge of absorption, by 0.7 eV on average, and was usually too wide.", "The remaining notes are on the crystal's structure and ground state.", "Without a U, the gap in r²SCAN+rVV10 of a compound with moments on an open d shell can be several times too narrow.", "r²SCAN+rVV10 can choose the wrong magnetic order, or give one to a crystal that really has none."], "caution": "Some of these results are doubtful; see the notes after them.", "values": {"refractive_index_at_long_wavelengths": 2.78, "electronic_permittivity": 7.74, "refractive_index_at_589_nm": 3.16, "refractive_index_at_589_nm_by_polarisation": {"along a": 3.15, "along b": 2.95, "along c": 3.36}, "birefringence_at_long_wavelengths": 0.273, "birefringence_at_589_nm": 0.417, "abbe_number": null, "onset_of_direct_absorption_at_1_per_μm_eV": 2.3, "onset_above_band_gap_eV": 0.33, "onset_of_direct_absorption_at_10_per_μm_eV": 2.68, "direct_absorption_at_589_nm_per_μm": 0, "efficiency_of_an_ideal_solar_cell_0.5_μm_thick_by_direct_absorption_percent": 13.7}, "structure": {"cell": {"a": 3.737, "b": 17.846, "c": 6.153}, "sites": [["In", "4a", 0, 0.1178, 0], ["Cr", "4a", 0, 0.3276, 0.0499], ["S", "4a", 0, 0.1069, 0.3892], ["S", "4a", 0, 0.2337, 0.7544], ["S", "4a", 0, 0.435, 0.2948]], "relaxed_in": "r²SCAN+rVV10", "starting_structure": "a calculated one from the Alexandria database"}, "ground_state": {"method": "r²SCAN+rVV10", "program": "dft", "energy_above_hull_meV_per_atom": 69, "magnetic_order": "antiferromagnetic"}, "notes_on_the_results": {"notes": ["Every transition is moved up by 0.62 eV, which makes the least direct gap 2.28 eV, as in HSE06. The band gap in HSE06 is 1.97 eV, and without phonons nothing is absorbed between the two.", "The transition across r²SCAN+rVV10's least direct gap is weak: its Kane energy 2|p|²/m is 0.33 eV, as a mean over polarisations (0.00 along a, 0.01 along b and 0.97 along c). The first transition at that point whose mean Kane energy is 1 eV or more lies 0.69 eV higher.", "Some polarisation reaches 1 per μm at 2.28 eV, and at 2.51 eV all of them do, a spread of 0.23 eV. By axis, it is first reached at 2.51 eV along a, 2.37 eV along b and 2.28 eV along c.", "Up to 9 eV, the mean ε₂, smoothed by 0.1 eV, has a peak of 9.0 at 4.8 eV.", "The mean index rises by 0.4513 from 656 to 486 nm, for an Abbe number of 4.8, which doesn't count, since the crystal absorbs at or near those wavelengths.", "Sunlight (AM1.5G) offers 15.3 mA/cm² above the band gap of 1.97 eV, of which a film 500 nm thick on a mirror, with no reflection at its front, absorbs 9.0 by direct transitions. With only the radiative loss of a perfect absorber with that gap, a film's efficiency would be 13.7%. With so indirect a gap a real film also absorbs with a phonon's help, as silicon does, and could be far more efficient.", "The order of its spins splits polarisations that the given structure makes alike, so the spread of the onsets is unsure, and the birefringence may owe something to that order."]}, "run_times": {"this_property": ["HSE06 single point with band energies (20 atoms, 20 k-points, bands at 8 k-points, spin-polarised): 80 s on 16 vCPUs (AMD EPYC).", "r²SCAN+rVV10 single point with independent-particle optics (20 atoms, 120 k-points, 60-point k-mesh for the optics, 189 bands, k·p interpolation between the k-points, spin-polarised): 81 s on 16 vCPUs (AMD EPYC).", "r²SCAN+rVV10 single point with independent-particle optics (20 atoms, 120 k-points, 1 k-point for the optics, 53 empty bands, spin-polarised): 62 s on 16 vCPUs (AMD EPYC).", "Together these used 59 vCPU-minutes."]}}